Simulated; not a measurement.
{"formula": "CuFe2O4", "space_group": "Imma", "property": "orbital make-up of the electronic states", "method": {"name": "r²SCAN+U (U = 3 eV on Cu and 2.5 eV on Fe), with Löwdin's projections of the states", "program": "our DFT code", "known_error": "In our tests on eleven compounds of Cr to Ni, VASP's U, which acts on other orbitals than our DFT code's, gave the d states 1 to 9 points more of the valence edge, in one made the lowest empty state another band's, and moved the d states' centre up by up to 0.4 eV and the anion's p down by up to 0.6 in the five where those were compared, while another choice of orbitals often changes a share by 10 to 60% of itself."}, "notes": ["Our DFT code projects the states on free atoms' orbitals, made orthogonal by Löwdin's method, and our own script averages over energy, so counts and shares are approximate.", "A shell's centre is the mean energy of the middle 80% of its filled states, over all its element's atoms, and its marks are the means around their 10% and 90% points. Its count includes its share of the bonds, so a formally empty shell has one too.", "What a shell has below the lowest energy that is counted, as in the 2s bands of N, O and F, is left out, so its count can be short.", "Energies are from the valence-band top, and states are counted down to −12 eV. A shell may have gaps between its marks, so its centre is a mean and needn't be a level. Weight in a distant band can pull a mark far out, and the centre too.", "The U lowers the filled states of the shell that it acts on and raises the empty ones, so these figures depend on its size.", "The shares of the highest filled and the lowest empty state are means over any states that are degenerate with them. Those within 0.3 eV can differ, since a flatter band nearby can outweigh that state.", "The rest of the states lies in shells that aren't named, such as most elements' outer s, or in no orbital, as between the atoms. Most metals' empty p shells aren't projected on, so their neighbours' counts and shares take in part of that weight.", "The remaining notes are on the crystal's structure and ground state.", "In our tests on ten oxides and oxychlorides of divalent Cu, the gap in r²SCAN with a U missed measured ones by 0.4 eV on average, and was from 1.0 too narrow to 0.4 too wide.", "r²SCAN+U can choose the wrong magnetic order, or give one to a crystal that really has none.", "Where Cu is beyond divalent, the gap and the moments can be false: r²SCAN with a U gave both to LaCuO₃, whose films are paramagnetic metals (Wang et al., arXiv:2504.07369, 2025)."], "caution": "The crystal's structure or ground state is in some doubt; see the notes after the results.", "structure": {"cell": {"a": 5.776, "b": 5.831, "c": 8.825}, "sites": [["Cu", "4c", 0.25, 0.25, 0.25], ["Fe", "4a", 0, 0, 0], ["Fe", "4e", 0, 0.25, 0.6396], ["O", "8h", 0, 0.0187, 0.2334], ["O", "8i", 0.2368, 0.25, 0.9842]], "relaxed_in": "r²SCAN+U (U = 3 eV on Cu and 2.5 eV on Fe)", "starting_structure": "a calculated one from the Open Quantum Materials Database"}, "values": {"filled_shells": {"Cu 3d": {"electrons_per_atom": 9.2, "centre_eV": -3.57, "lower_mark_eV": -5.8, "upper_mark_eV": -1.4}, "Fe 3d": {"electrons_per_atom": 5.7, "centre_eV": -5.89, "lower_mark_eV": -7.3, "upper_mark_eV": -2.0}, "O 2p": {"electrons_per_atom": 5.2, "centre_eV": -3.36, "lower_mark_eV": -6.5, "upper_mark_eV": -0.9}}, "shares_within_0.3_eV_of_the_valence_band_top_percent": {"O 2p": 68, "Cu 3d": 22, "Fe 3d": 8, "the rest": 2}, "shares_within_0.3_eV_of_the_conduction_band_bottom_percent": {"Cu 3d": 43, "Fe 3d": 38, "O 2p": 14, "the rest": 4}, "shares_of_the_highest_filled_state_percent": {"O 2p": 79, "Cu 3d": 12, "Fe 3d": 9, "the rest": 1}, "shares_of_the_lowest_empty_state_percent": {"Cu 3d": 56, "Fe 3d": 22, "O 2p": 15, "the rest": 6}}, "ground_state": {"method": "r²SCAN+U", "program": "our DFT code", "energy_above_hull_meV_per_atom": 33, "magnetic_order": "ferrimagnetic"}, "notes_on_the_results": {"notes": ["The remaining notes are on the crystal's structure and ground state.", "In its magnetic order, a distortion strains the crystal by up to 0.2%, which is averaged out in the structure that is given.", "The electrons with a U may settle in several states, and this is the lowest that a search found in this cell."]}, "run_times": {"this_property": ["Our DFT code, r²SCAN+U single point with density of states (14 atoms, 180 k-points, 2,028-point k-mesh for the density of states, spin-polarised): 70 s on 16 vCPUs (AMD EPYC)."]}}